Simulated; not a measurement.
{"reaction": "[Co(H₂O)₆]²⁺ + C₃H₃N₂⁻ ⇌ [Co(C₃H₄N₂)(OH)(H₂O)₄]⁺ + H₂O", "what": "Binding of C₃H₃N₂⁻, to give Co(II) with 1 × pyrazole, at a net charge of +1", "ligand": {"name": "pyrazole", "as_a_neutral_molecule": "C₃H₄N₂", "SMILES_without_its_movable_protons,_and_with_its_donors_numbered": "c1cc[n-:1][n:2]1"}, "about": "An equilibrium in water at 25 °C and infinite dilution, of the sort that decides what wet etches, cleans and polishes dissolve and keep in solution. A complex here has one central atom, and is given in its lowest form found, with whatever number of bound waters that has. Ions and ligands are crossed to fill series, so many of these species would really precipitate, polymerise or react further, or form too slowly to be seen, and none of that is considered.", "series": ["Binding of C₃H₃N₂⁻, to give M(II) with 1 × pyrazole, at a net charge of +1", "Binding of L, with a charge of −1, to give Co(II) with 1 × L, at a net charge of +1", "Binding of C₃H₃N₂⁻, to give Co(II) with n × pyrazole, at a net charge of +2 − n"], "method": {"solvent": "There are two models of the water, both inside a continuum. The fuller one gives each solute 12 explicit outer waters, beyond any that are bound to its centre. The other has no outer waters. The continuum has no hydrogen bonds, and hydrates small or highly charged ions too weakly, so without outer waters a reaction that neutralises charge is often too favourable by many powers of ten.", "structures": "The learned potential OrbMol-v2, with a cheap continuum and corrections from DFT, searched the number of bound waters, the donors, the protons' places, the shape and the conformation. The lowest forms were then relaxed in B3LYP-D4 by PySCF, in C-PCM water with SMD's radii, with def2-SVP on H to F, def2-TZVP on heavier atoms (less the main groups' f functions), and diffuse functions on N, chalcogens and halogens. They were ranked by their free energy in ωB97M-V, the main method, less 8 kJ/mol for each bound water, which is our estimate of its gain from outer waters. The lowest was given outer waters, as were any close second and any likely form with one or two more bound waters, which may last only among outer ones. The lowest of those was then taken, by that method and the potential's vibrations, or by DFT's own where those were in doubt. It's used in every method. The model with no outer waters uses the form from which that cluster was begun, which needn't be its own lowest. Except under its clusters, a species is described below as it is with no outer waters.", "outer_waters": "The learned potential searched about 250 arrangements of the outer waters on that form, and B3LYP-D4 relaxed the whole of the likeliest cluster in which the solute keeps its protons and ligands. Its vibrations are from one-sided differences of DFT's forces, less the potential's estimate of their anharmonic error. A solute X has the chemical potential of X(H₂O)₁₂, less that of (H₂O)₁₂ at a twelfth of the liquid's concentration. One minimum so stands for the liquid's many arrangements. Bound waters may come off as it relaxes, which leaves more than 12 outer ones, and those further ones are subtracted at water's own chemical potential. The solute's conformation isn't searched again among the waters, so it may keep an inner hydrogen bond that they would really open. A free ligand, or an ion with only water's ligands, usually has the mean of two or three independent searches. Any CCSD(T) value with outer waters is ωB97M-V's, plus what CCSD(T) changes in the reaction without them, in which each proton is for this counted as H₃O⁺ less H₂O. There is none if a species has another form among the waters.", "free_energies": "All methods share the terms for nuclear motion: a rigid rotor with B3LYP-D4's unscaled harmonic vibrations, from differences of its forces, with Grimme's free-rotor entropy for modes under about 100 cm⁻¹. Small imaginary wavenumbers, which waters' nearly free turns often give, count as real. The terms include the spin's multiplicity and the symmetry number, which for a complex and its clusters is that of its donors on the nearest ideal polyhedron, halved if it's chiral and its ligand isn't. A linear complex has the whole molecule's, if that is larger. Other forms, conformers and orbital degeneracy aren't counted. Solutes are at 1 mol/L, and water is the pure liquid.", "energies": "Final energies are single points by PySCF, in the def2-TZVPD basis with density fitting, in SMD's continuum of water at 25 °C, with SMD18's radii for Br and I and at least 2 Å for each metal. Elements past Kr have def2's scalar-relativistic core potentials, and there is no other relativity, no spin–orbit coupling and no counterpoise correction. The second continuum is C-PCM, with 1.2 times the van der Waals radii (1.32 Å for H, and at least 2.4 Å for metals) and no surface tensions. The values in a vacuum are on the same structures. There most ions with two or more negative charges don't bind their last electrons, which only the basis holds in. Open shells are unrestricted. Several fillings of the centre's open shell were tried where its levels lie close.", "water": "With outer waters, a water molecule's chemical potential is the step from (H₂O)₁₂ to (H₂O)₁₃, by the means of about 16 searches of each. Without them, it's that of one molecule in the continuum, at 55.34 mol/L.", "properties": "Charges, spins and Wiberg's bond orders are of ωB97M-V's orbitals in SMD, in intrinsic atomic orbitals that are built on the free atoms' Hartree–Fock orbitals. The frontier levels are that calculation's too, where the lowest empty one is often a diffuse state, and the dipole is about the centre of mass.", "tests": "Of 464 species that were searched again with twice the starts, 13 came out over 14 kJ/mol lower with outer waters, which is 2.5 powers of ten in a constant, and 13 as much higher. The largest fall was 25 kJ/mol. Of 925 searches of outer waters on ions that had several, 1 ended over 25 kJ/mol above their middle one, or the lower of two. Such a stray is left out, but wouldn't be noticed in a complex with a ligand, which nearly always has only one. In 189 reactions with no outer waters, ωB97M-V/def2-QZVPPD was 2.9 kJ/mol from the main method on average (4.2% of their free energies' mean size). In 189 reactions with no outer waters, ωB97M-V by Psi4 was 0.9 kJ/mol from the main method on average (1.3% of their free energies' mean size).", "runs": "The runs below include those on rival forms, whose warnings needn't apply to the forms that are used."}, "results": [{"model": "with 12 outer waters", "equation": "[Co(H₂O)₆]²⁺ + C₃H₃N₂⁻ ⇌ [Co(C₃H₄N₂)(OH)(H₂O)₄]⁺ + H₂O", "known_error": "Against 553 binding constants that were measured, or follow from measured constants, ωB97M-V's values with 12 outer waters were 2.5 powers of ten off on average (50% of their mean size), with a mean error of +1.8. The other methods' average misses were: PBE0-D3(BJ) 3.3, r²SCAN-D4 2.9, CCSD(T) 2.5 (on 131). Between like-charged cases that differ only in the ion or the ligand, the 2741 changes were off by 67% of their measured mean size, and 92% of the 1754 of a power of ten or more had the right sign. Within one oxidation state, the 2708 changes were off by 67% of their measured mean size, and 92% of the 1736 of a power of ten or more had the right sign. The check of ωB97M-V, whose marks were 2 powers of ten, 50% and 85%, was missed. For the 270 with a ligand that we class, like this one, as binding by one donor, the mean error was +0.3, with a standard deviation of 1.9. For the 137 with this case's charges, the mean error was +1.3, with a standard deviation of 2.0. For the 52 with this ion, the mean error was +2.8, with a standard deviation of 2.4. Too few have this ligand to give an error for those.", "scatter": "Independent searches of one solute's outer waters scatter by about 6 kJ/mol, which here is a standard deviation of about 1.3 in the value.", "log₁₀ K of binding": {"ωB97M-V": 8.7, "PBE0-D3(BJ)": 9.1, "r²SCAN-D4": 9.2}, "agreement": "The 3 methods agree in sign, and span 0.5, or 6% of ωB97M-V's value. They share the structures and the model of the water, whose errors aren't in that spread."}, {"model": "with no outer waters", "equation": "[Co(H₂O)₆]²⁺ + C₃H₃N₂⁻ ⇌ [Co(C₃H₄N₂)(OH)(H₂O)₄]⁺ + H₂O", "known_error": "Against 553 binding constants that were measured, or follow from measured constants, ωB97M-V's values with no outer waters were 9.3 powers of ten off on average (185% of their mean size), with a mean error of +9.3. The other methods' average misses were: PBE0-D3(BJ) 10.0, r²SCAN-D4 10.1, LC-ωPBE-D3(BJ) 10.4, CCSD(T) 9.1 (on 188). Between like-charged cases that differ only in the ion or the ligand, the 2741 changes were off by 121% of their measured mean size, and 93% of the 1754 of a power of ten or more had the right sign. Within one oxidation state, the 2708 changes were off by 120% of their measured mean size, and 93% of the 1736 of a power of ten or more had the right sign. The check of ωB97M-V, whose marks were 2 powers of ten, 50% and 85%, was missed. For the 270 with a ligand that we class, like this one, as binding by one donor, the mean error was +6.9, with a standard deviation of 5.1. For the 137 with this case's charges, the mean error was +7.7, with a standard deviation of 4.2. For the 52 with this ion, the mean error was +7.8, with a standard deviation of 5.1. Too few have this ligand to give an error for those.", "log₁₀ K of binding": {"ωB97M-V": 12.6, "PBE0-D3(BJ)": 13.5, "r²SCAN-D4": 14.3, "LC-ωPBE-D3(BJ)": 14.8}, "agreement": "The 4 methods agree in sign, and span 2.2, or 17% of ωB97M-V's value. They share the structures and the model of the water, whose errors aren't in that spread.", "in_another_continuum": {"ωB97M-V in C-PCM": 15.5}}], "free_energy's_parts_kJ_per_mol": {"ωB97M-V energy in a vacuum": -960.4, "ωB97M-V SMD solvation": 873.4, "B3LYP-D4 nuclear motion, with spin and symmetry": 15.4, "total with no outer waters": -71.6, "ωB97M-V change to the model with outer waters": 22.0, "total with 12 outer waters": -49.7}, "species": [{"species": "[Co(H₂O)₆]²⁺", "spin": "quartet", "spins_tried": ["quartet"], "ωB97M-V_⟨S²⟩": 3.754, "coordination_number": 6, "shape": "octahedral", "bonds_to_the_centre": [{"donor": "H₂O", "B3LYP-D4_lengths_Å": [2.112, 2.113, 2.113, 2.126, 2.126, 2.126], "ωB97M-V_bond_orders": [0.16, 0.16, 0.16, 0.16, 0.16, 0.16]}], "ωB97M-V_charges_e": {"Co": 1.44, "H₂O, on average": 0.09}, "ωB97M-V_spin_on_the_centre": 2.8, "most_positive_proton": {"on": "O", "ωB97M-V_charge_e": 0.436, "B3LYP-D4_bond_length_Å": 0.971}, "ωB97M-V_levels_eV": {"highest filled": -10.672, "lowest empty": 0.311}, "ωB97M-V_dipole_D": 8.37, "ωB97M-V_SMD_solvation_energy_kJ_per_mol": -928.8, "B3LYP-D4_zero_point_energy_kJ_per_mol": 384.8, "B3LYP-D4_symmetric_stretch_of_the_bonds_to_the_centre_cm⁻¹": 346, "symmetry_number": 24, "searched": {"relaxations by the learned potential": 396, "constitutions ranked by DFT": 13, "forms that DFT began to relax": 12}, "other_forms": [{"form": "[Co(H₂O)₅]²⁺", "spin": "quartet", "shape": "trigonal bipyramidal", "donors": {"H₂O": 5}, "free_energy_above_it_with_no_outer_waters_kJ_per_mol": {"ωB97M-V": 27.5, "PBE0-D3(BJ)": 23.6, "r²SCAN-D4": 29.8, "LC-ωPBE-D3(BJ)": 21.7}}], "its_clusters_with_outer_waters": [{"hydrogen_bonds_given_to_the_outer_waters": 12, "hydrogen_bonds_taken_from_them": 6, "ωB97M-V_charge_on_them_e": 0.52, "B3LYP-D4_bonds_to_the_centre_Å": {"H₂O": [2.138, 2.142, 2.143, 2.153, 2.156, 2.156]}, "ωB97M-V_chemical_potential_less_that_with_no_outer_waters_kJ_per_mol": -12.3}, {"hydrogen_bonds_given_to_the_outer_waters": 12, "hydrogen_bonds_taken_from_them": 3, "ωB97M-V_charge_on_them_e": 0.63, "B3LYP-D4_bonds_to_the_centre_Å": {"H₂O": [2.072, 2.134, 2.137, 2.148, 2.15, 2.172]}, "ωB97M-V_chemical_potential_less_that_with_no_outer_waters_kJ_per_mol": -23.4}, {"hydrogen_bonds_given_to_the_outer_waters": 12, "hydrogen_bonds_taken_from_them": 4, "ωB97M-V_charge_on_them_e": 0.59, "B3LYP-D4_bonds_to_the_centre_Å": {"H₂O": [2.073, 2.13, 2.151, 2.156, 2.162, 2.167]}, "ωB97M-V_chemical_potential_less_that_with_no_outer_waters_kJ_per_mol": -14.9}]}, {"species": "C₃H₃N₂⁻", "spin": "singlet", "ωB97M-V_most_negative_donor's_charge_e": -0.42, "ωB97M-V_levels_eV": {"highest filled": -8.296, "lowest empty": 1.529}, "ωB97M-V_dipole_D": 5.04, "ωB97M-V_SMD_solvation_energy_kJ_per_mol": -266.8, "B3LYP-D4_zero_point_energy_kJ_per_mol": 150.2, "symmetry_number": 2, "searched": {"relaxations by the learned potential": 132, "constitutions ranked by DFT": 1, "forms that DFT began to relax": 1}, "its_clusters_with_outer_waters": [{"hydrogen_bonds_given_to_the_outer_waters": 0, "hydrogen_bonds_taken_from_them": 4, "ωB97M-V_charge_on_them_e": -0.35, "ωB97M-V_chemical_potential_less_that_with_no_outer_waters_kJ_per_mol": -16.6}, {"hydrogen_bonds_given_to_the_outer_waters": 0, "hydrogen_bonds_taken_from_them": 4, "ωB97M-V_charge_on_them_e": -0.35, "ωB97M-V_chemical_potential_less_that_with_no_outer_waters_kJ_per_mol": -19.3}, {"hydrogen_bonds_given_to_the_outer_waters": 0, "hydrogen_bonds_taken_from_them": 4, "ωB97M-V_charge_on_them_e": -0.35, "ωB97M-V_chemical_potential_less_that_with_no_outer_waters_kJ_per_mol": -20.1}]}, {"species": "[Co(C₃H₄N₂)(OH)(H₂O)₄]⁺", "spin": "quartet", "spins_tried": ["quartet"], "ωB97M-V_⟨S²⟩": 3.755, "coordination_number": 6, "shape": "octahedral", "opposite_each_other": ["H₂O and H₂O", "H₂O and OH", "H₂O and ring N of C₃H₄N₂"], "bonds_to_the_centre": [{"donor": "ring N of C₃H₄N₂", "B3LYP-D4_lengths_Å": [2.116], "ωB97M-V_bond_orders": [0.2]}, {"donor": "OH", "B3LYP-D4_lengths_Å": [1.968], "ωB97M-V_bond_orders": [0.32]}, {"donor": "H₂O", "B3LYP-D4_lengths_Å": [2.176, 2.186, 2.195, 2.206], "ωB97M-V_bond_orders": [0.13, 0.14, 0.13, 0.13]}], "ωB97M-V_charges_e": {"Co": 1.39, "C₃H₄N₂": 0.07, "H₂O, on average": 0.08, "OH": -0.76}, "ωB97M-V_spin_on_the_centre": 2.77, "the_ligands'_movable_protons_are_on": {"ring N": 1}, "most_positive_proton": {"on": "O", "ωB97M-V_charge_e": 0.43, "B3LYP-D4_bond_length_Å": 0.971}, "ωB97M-V_levels_eV": {"highest filled": -9.345, "lowest empty": 0.52}, "ωB97M-V_dipole_D": 4.74, "ωB97M-V_SMD_solvation_energy_kJ_per_mol": -291.5, "B3LYP-D4_zero_point_energy_kJ_per_mol": 479.2, "symmetry_number": 1, "searched": {"relaxations by the learned potential": 704, "constitutions ranked by DFT": 55, "forms that DFT began to relax": 22}, "other_forms": [{"form": "[Co(C₃H₃N₂)(H₂O)₅]⁺", "spin": "quartet", "shape": "octahedral", "donors": {"ring N of C₃H₃N₂": 1, "H₂O": 5}, "free_energy_above_it_with_no_outer_waters_kJ_per_mol": {"ωB97M-V": 8.1, "PBE0-D3(BJ)": 5.2, "r²SCAN-D4": 9.8, "LC-ωPBE-D3(BJ)": 10.7}}, {"form": "[Co(C₃H₄N₂)(OH)(H₂O)₃]⁺", "spin": "quartet", "shape": "trigonal bipyramidal", "donors": {"ring N of C₃H₄N₂": 1, "H₂O": 3, "OH": 1}, "the_ligands'_movable_protons_are_on": {"ring N": 1}, "free_energy_above_it_with_no_outer_waters_kJ_per_mol": {"ωB97M-V": 5.2, "PBE0-D3(BJ)": 0.2, "r²SCAN-D4": 3.9, "LC-ωPBE-D3(BJ)": -2.4}}], "B3LYP-D4_harmonic_wavenumbers_cm⁻¹": "43 44 58 78 86 96 108 111 119 134 136 149 158 170 190 200 216 220 258 272 286 302 386 407 414 416 442 503 516 518 582 621 656 676 774 781 886 925 928 945 1041 1065 1136 1203 1284 1393 1439 1510 1556 1573 1578 1582 1584 3252 3264 3277 3406 3754 3756 3756 3760 3811 3830 3831 3832 3836", "B3LYP-D4_atoms_Å": "Co 0.000 0.000 0.000; C 0.581 -0.505 4.110; C 0.183 -1.830 3.960; C -0.110 -1.964 2.587; N 0.097 -0.804 1.955; N 0.513 0.064 2.889; H 0.901 0.063 4.981; H 0.113 -2.590 4.734; H -0.456 -2.836 2.033; O -2.111 0.557 0.113; O 1.980 -0.884 -0.404; O 0.732 1.691 0.692; O -0.749 -1.875 -0.813; O -0.154 0.708 -2.073; H 2.324 -1.347 0.378; H -2.350 0.978 0.954; H -0.483 -2.681 -0.343; H 0.509 1.380 -2.296; H 0.279 2.471 0.343; H -2.366 1.197 -0.571; H 2.649 -0.210 -0.606; H 0.725 1.015 2.559; H -0.033 0.007 -2.734; H -1.717 -1.916 -0.866", "forms_compared_with_outer_waters": {"about": "Each is from its own search, and as DFT left it. Their free energies are by ωB97M-V and the learned potential's vibrations, and are unsure by about 10 kJ/mol. ", "forms": [{"form": "[Co(C₃H₄N₂)(OH)(H₂O)₄]⁺", "spin": "quartet", "shape": "octahedral", "donors": {"ring N of C₃H₄N₂": 1, "H₂O": 4, "OH": 1}, "the_ligands'_movable_protons_are_on": {"ring N": 1}, "free_energy_kJ_per_mol": 0}, {"form": "[Co(C₃H₃N₂)(H₂O)₅]⁺", "spin": "quartet", "shape": "octahedral", "donors": {"ring N of C₃H₃N₂": 1, "H₂O": 5}, "free_energy_kJ_per_mol": 2}]}, "its_clusters_with_outer_waters": [{"hydrogen_bonds_given_to_the_outer_waters": 9, "hydrogen_bonds_taken_from_them": 5, "ωB97M-V_charge_on_them_e": 0.17, "B3LYP-D4_bonds_to_the_centre_Å": {"ring N of C₃H₄N₂": [2.117], "OH": [2.041], "H₂O": [2.149, 2.18, 2.218, 2.239]}, "ωB97M-V_chemical_potential_less_that_with_no_outer_waters_kJ_per_mol": -22.6}], "the_first_cluster's_B3LYP-D4_atoms_Å": "Co 0.000 0.000 0.000; C 0.109 -1.487 3.987; C -1.073 -2.127 3.629; C -1.322 -1.704 2.310; N -0.362 -0.869 1.896; N 0.495 -0.749 2.927; H 0.692 -1.499 4.905; H -1.671 -2.802 4.236; H -2.142 -1.965 1.646; O -2.097 0.576 -0.150; O 2.081 -0.765 0.061; O 0.571 1.801 0.770; O -0.563 -1.760 -1.097; O 0.402 0.786 -2.058; H 2.098 -1.664 0.490; H -2.259 1.410 0.361; H -0.191 -2.620 -0.794; H 0.690 1.724 -1.967; H -0.136 2.155 1.329; H -2.273 0.806 -1.097; H 2.561 -0.179 0.688; H 1.329 -0.153 2.836; H 1.171 0.293 -2.435; H -1.535 -1.891 -1.031; O 0.834 3.358 -1.226; H 0.790 2.801 -0.360; H 1.671 3.843 -1.208; O 0.017 -4.285 -0.151; H -0.946 -4.407 0.067; H 0.236 -4.972 -0.797; O -2.639 -4.349 0.392; H -2.943 -3.498 -0.004; H -3.136 -5.038 -0.073; O -3.333 -1.903 -0.696; H -3.612 -1.702 -1.624; H -3.152 -1.030 -0.292; O -1.576 4.515 -0.989; H -0.635 4.206 -1.097; H -1.527 5.473 -0.844; O -2.360 2.945 1.147; H -2.137 3.580 0.423; H -3.249 3.194 1.442; O -3.890 -1.129 -3.269; H -3.268 -0.361 -3.230; H -3.519 -1.723 -3.939; O -2.836 3.615 -3.254; H -2.389 4.023 -2.472; H -2.423 4.031 -4.027; O 2.560 -0.790 -2.627; H 2.582 -0.839 -1.642; H 3.386 -0.351 -2.882; O -2.230 0.984 -2.848; H -1.252 0.901 -2.792; H -2.422 1.929 -3.072; O 2.638 1.007 2.082; H 1.872 1.487 1.617; H 3.268 1.679 2.378; O 2.092 -3.196 1.237; H 1.869 -3.106 2.176; H 1.317 -3.653 0.831"}], "run_times": ["a search by a learned potential (OrbMol-v2, with a cheap continuum), with single points by B3LYP-D4 in C-PCM water in PySCF, 6 runs (3 to 24 atoms): 18 to 1,059 s each on 8 vCPUs (AMD EPYC).", "relaxation of the likeliest forms by B3LYP-D4 in C-PCM water, in PySCF, 2 runs (22 atoms): 819 to 1,046 s each on 8 vCPUs (AMD EPYC, Intel Xeon).", "a search by a learned potential (OrbMol-v2, with a cheap continuum), with single points and forces by B3LYP-D4 in C-PCM water in PySCF, 3 runs (22 to 27 atoms): 264 to 976 s each on 8 vCPUs (AMD EPYC, Intel Xeon).", "relaxation of the likeliest forms by B3LYP-D4 in C-PCM water, in PySCF, 2 runs (3 to 8 atoms): 17 to 24 s each on 4 vCPUs (AMD EPYC).", "vibrations by B3LYP-D4 in C-PCM water, in PySCF, 2 runs (3 to 8 atoms): 5 to 60 s each on 4 vCPUs (AMD EPYC).", "def2-TZVPD single points in PySCF, in four functionals in SMD water, and in ωB97M-V also in C-PCM and a vacuum, 15 runs (3 to 24 atoms): 11 to 1,330 s each on 4 vCPUs (AMD EPYC, Intel Xeon).", "vibrations by B3LYP-D4 in C-PCM water, in PySCF, 6 runs (16 to 24 atoms): 251 to 1,122 s each on 16 vCPUs (AMD EPYC, Intel Xeon).", "a search of outer waters by a learned potential (OrbMol-v2, with a cheap continuum), 8 runs (44 to 60 atoms): 581 to 1,444 s each on 32 vCPUs (AMD EPYC, Intel Xeon).", "relaxation with outer waters by B3LYP-D4 in C-PCM water, in PySCF, 6 runs (44 to 55 atoms): 412 to 1,806 s each on 16 vCPUs (AMD EPYC, Intel Xeon).", "vibrations with outer waters by B3LYP-D4 in C-PCM water, in PySCF, 16 runs (44 to 60 atoms): 1,230 to 2,297 s each on 32 vCPUs (AMD EPYC, Intel Xeon).", "def2-TZVPD single points in PySCF, in three functionals in SMD water, 6 runs (44 to 55 atoms): 518 to 1,709 s each on 16 vCPUs (AMD EPYC).", "relaxation of the likeliest forms by B3LYP-D4 in C-PCM water, in PySCF, 4 runs (24 to 27 atoms): 427 to 2,086 s each on 16 vCPUs (AMD EPYC).", "relaxation with outer waters by B3LYP-D4 in C-PCM water, in PySCF, 2 runs (60 atoms): 1,294 to 2,522 s each on 32 vCPUs (Intel Xeon).", "def2-TZVPD single points in PySCF, in three functionals in SMD water, 2 runs (60 atoms): 1,396 to 1,469 s each on 32 vCPUs (AMD EPYC, Intel Xeon)."]}